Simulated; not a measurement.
{"formula": "SrCa3Mg8", "space_group": "R3m", "property": "orbital make-up of the electronic states", "method": {"name": "r²SCAN, with Löwdin's projections of the states", "program": "our DFT code", "known_error": "In our tests on 61 crystals, our DFT code and VASP agreed within 0.05 eV on a centre and 1 point on a share nine times in ten, but another choice of orbitals often changes a share by 10 to 60% of itself, and typically moves a centre by 0.1 eV, or by 0.3 for an early metal's d and 0.7 for a metal's p."}, "notes": ["Our DFT code projects the states on free atoms' orbitals, made orthogonal by Löwdin's method, and our own script averages over energy, so counts and shares are approximate.", "Densities of states are of both spins, and are converged to about 5%, except beside narrow peaks and in dips. Those at the Fermi level are averaged over about 0.1 eV, so beside a steep edge they take in its tail.", "The empty d shells of Sr and Ca are projected on for the shares, and not for the counts.", "The d shells of Sr and Ca are wide enough to take in part of the neighbours' states, so their weight at the Fermi level can be too high."], "caution": "Some of these results are doubtful; see the notes after them.", "structure": {"cell": {"a": 6.272, "c": 30.747}, "sites": [["Sr", "3a", 0, 0, 0], ["Ca", "3a", 0, 0, 0.1258], ["Ca", "3a", 0, 0, 0.4996], ["Ca", "3a", 0, 0, 0.6236], ["Mg", "3a", 0, 0, 0.3121], ["Mg", "3a", 0, 0, 0.8124], ["Mg", "9b", 0.1663, 0.8337, 0.3968], ["Mg", "9b", 0.1674, 0.8326, 0.8946]], "relaxed_in": "r²SCAN", "starting_structure": "a calculated one from the Alexandria database"}, "values": {"states_at_the_fermi_level_per_eV_per_atom": 0.65, "mean_states_per_eV_per_atom_in_ranges_from_the_fermi_level": {"−1.5 to 0 eV": 0.54, "−0.3 to 0 eV": 0.62, "0 to 0.3 eV": 0.63, "0 to 1.5 eV": 0.7}, "shares_at_the_fermi_level_percent": {"Ca 3d": 31, "Sr 4d": 15, "the rest": 54}, "states_at_the_fermi_level_per_eV_per_atom_of_its_element": {"Sr 4d": 1.15, "Ca 3d": 0.81}}, "ground_state": {"method": "r²SCAN", "program": "our DFT code", "energy_above_hull_meV_per_atom": 7, "magnetic_order": "none"}, "notes_on_the_results": {"notes": ["This analysis names no shell of its elements.", "Within 1.5 eV of the Fermi level the density of states, per eV and atom and averaged over about 0.1 eV, is highest (0.91) at +1.25 eV. Within 1.5 eV of the Fermi level it is lowest (0.40) at −1.10 eV.", "The rest of the states lies in shells that aren't named, such as most elements' outer s, or in no orbital, as between the atoms. At the Fermi level it is so large that the named shells are a poor description. Most metals' empty p shells aren't projected on, so their neighbours' counts and shares take in part of that weight."]}, "run_times": {"this_property": ["Our DFT code, r²SCAN single point with density of states (12 atoms, 7×7×7 k-mesh, 12×12×12 k-mesh for the density of states): 52 s on 16 vCPUs (AMD EPYC)."]}}